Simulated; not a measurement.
{"formula": "BaMn2Sb2", "space_group": "I4/mmm", "property": "relaxed structure and ground state", "method": {"name": "revPBE+D3", "program": "dft", "in_general": "The crystal is relaxed with density functional theory in a plane-wave PAW code, using revPBE+D3, with spin. That is revPBE, a GGA functional, with the D3(BJ) correction for dispersion forces. DFT starts from a learned potential's guess (PET-MAD or PET-OMat) where that lies near the starting structure, and from the starting structure too where the guess goes far. A few collinear magnetic orders are tried wherever a moment survives, and the relaxation keeps the starting symmetry unless such an order lowers it. All this is at 0 K, for perfectly ordered crystals, without zero-point energy, spin–orbit coupling or a Hubbard U."}, "caution": "Some of these results are doubtful; see the notes after them.", "values": {"volume_Å3_per_atom": 25.98, "density_g_per_cm3": 6.27, "formation_energy_eV_per_atom": -0.58, "band_gap_eV": 0.11, "least_direct_gap_eV": 0.28, "magnetic_order": "antiferromagnetic", "net_spin_moment_μB_per_formula_unit": 0.0, "largest_atomic_spin_moment_μB": 3.68}, "structure": {"cell": {"a": 4.307, "c": 14.008}, "sites": [["Ba", "2a", 0, 0, 0], ["Mn", "4d", 0, 0.5, 0.25], ["Sb", "4e", 0, 0, 0.3655]], "relaxed_in": "revPBE+D3", "starting_structure": "a calculated one from the Materials Project", "before_relaxation": {"space_group": "I4/mmm", "cell": {"a": 4.53, "c": 12.944}, "sites": [["Ba", "2a", 0, 0, 0], ["Mn", "4d", 0, 0.5, 0.25], ["Sb", "4e", 0, 0, 0.3638]]}}, "notes_on_the_results": {"notes": ["Relaxed BaMn₂Sb₂: space group I4/mmm, 5 atoms in the primitive cell, 25.98 Å³ per atom, 6.27 g/cm³", "Neighbours: Ba has 8 Sb at 3.58 Å. Mn has 4 Sb at 2.69 Å and 4 Mn at 3.05 Å. Sb has 4 Mn at 2.69 Å and 4 Ba at 3.58 Å. The shortest Sb–Sb distance is 3.77 Å.", "Formation energy: −0.580 eV per atom, from bcc Ba (space group Im-3m), antiferromagnetic γ-Mn (space group I4/mmm, not its usual form) and rhombohedral Sb (space group R-3m).", "D3's coefficients for Mn aren't steady in this crystal. As its lengths go from 85% to 102%, their change moves D3's energy by 270 meV per atom, by the program s-dftd3. In our tests of HSE06+D3, crystals in which it moved by over 8 meV per atom typically came out 2% larger in volume than in r²SCAN+rVV10, and others 3% smaller. So this cell and its energy may be false.", "Magnetism: antiferromagnetic, with no net moment. Spins are opposed in all of the Mn–Mn pairs at 3.05 Å and in none at 4.31 Å. The spins form alternating (101) layers, 2.1 Å apart. The moments within atomic spheres, whose radii are about 0.4 of each atom's shortest bond and so grow with it, are Mn ±3.68 μB.", "This is the lowest state found from 18 collinear starts. On one structure close to the final one, rougher runs with fewer k-points give the states these energies in meV per Mn, by the share of Mn–Mn pairs that are opposed: this order (all at 3.05 Å and all at 7.00 Å), −317; all at 3.05 Å and none at 7.00 Å, −295; half at 3.05 Å and none at 7.00 Å, −196; half at 3.05 Å and half at 7.00 Å, −161; parallel, 0. With each relaxed and with the full k-points, this state lies 297 meV per Mn below parallel spins. The list leaves out further states, from −6.3 up.", "Band gap (revPBE+D3): 0.11 eV, indirect, from Γ to a point near k = (0, 0, 0.56). At their nearest, the two edges' k-points lie 0.25 Å⁻¹ apart. The least direct gap is 0.28 eV, at a point near k = (0, 0, 0.12). Here k is in the reciprocal axes of the conventional cell."], "on_the_method": {"caveats": ["D3's coefficients for Mn aren't steady in this crystal. As its lengths go from 85% to 102%, their change moves D3's energy by 270 meV per atom, by the program s-dftd3. In our tests of HSE06+D3, crystals in which it moved by over 8 meV per atom typically came out 2% larger in volume than in r²SCAN+rVV10, and others 3% smaller. So this cell and its energy may be false.", "D3's coefficients change steeply with this crystal's size, which may have given it a false cell, energy, modulus or magnetic order."]}}, "run_times": {"this_calculation": ["revPBE+D3 single point, 26 runs (spin-polarised): from 4 s (5 atoms, 75 k-points) to 20 s (5 atoms, 800 k-points) on 4 vCPUs, summing to 4.3 min.", "revPBE+D3 relaxation, 2 runs (5 atoms, spin-polarised, 6 steps): 19 s (256 k-points) and 27 s (288 k-points) on 4 vCPUs.", "revPBE+D3 relaxation (10 atoms, 144 k-points, spin-polarised, 6 steps): 15 s on 16 vCPUs (AMD EPYC).", "revPBE+D3 single point with band energies, 3 runs (5 atoms, 288 k-points, spin-polarised): from 18 s to 24 s (both of those: bands at 17 k-points) on 4 vCPUs, summing to 66 s.", "s-dftd3, D3 dispersion energies at several volumes (5 atoms): 2 s on 4 vCPUs (AMD EPYC).", "Together these used 29 vCPU-minutes."]}}